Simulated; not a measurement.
{"formula": "Sr2WN3", "space_group": "P-1", "property": "band gap under pressure", "method": {"name": "r²SCAN, from cells of slightly less and more volume with the shape and atoms relaxed, at 0 K", "program": "dft", "known_error": "In our tests of r²SCAN on nine mostly stiff crystals without moments, the gap's dE/d ln V was on average 1.0 eV from the measured one and its dE/dP 7 meV per GPa, though a soft crystal's error per GPa can be many times that."}, "notes": ["The slopes leave out spin–orbit coupling, which can change them.", "The remaining notes are on the crystal's structure and ground state.", "The gap in r²SCAN is typically 20 to 30% too narrow, by our tests."], "values": {"gap_slope_with_pressure_meV_per_GPa": -11.7, "gap_slope_with_log_volume_eV": 1.01, "least_direct_gap_slope_with_log_volume_eV": 1.11, "hydrostatic_bulk_modulus_GPa": 86.3}, "structure": {"cell": {"a": 5.939, "b": 6.154, "c": 6.884, "alpha": 72.69, "beta": 68.51, "gamma": 63.92}, "sites": [["Sr", "2i", 0.0822, 0.1923, 0.1815], ["Sr", "2i", 0.3457, 0.5648, 0.2892], ["W", "2i", 0.3482, 0.0629, 0.6935], ["N", "2i", 0.0988, 0.3662, 0.7548], ["N", "2i", 0.3129, 0.9036, 0.4917], ["N", "2i", 0.4106, 0.829, 0.9239]], "relaxed_in": "r²SCAN", "starting_structure": "a guess, made by putting other elements into another crystal's structure, and relaxing or resizing it with learned potentials"}, "ground_state": {"method": "r²SCAN", "program": "dft", "energy_above_hull_meV_per_atom": 31, "band_gap_eV": 1.15, "band_gap_with_spin_orbit_eV": 1.16, "magnetic_order": "none"}, "notes_on_the_results": {"notes": ["With 2% less and more volume (steps of 0.02 in ln V), and the shape and atoms relaxed, the pressure changes by +1.81 and −1.65 GPa, which is a bulk modulus of 86.3 GPa. Each 1% of volume changes a by 0.48%, b by 0.28% and c by 0.33%, and the angles too.", "The r²SCAN gap changes by −22 meV when squeezed and by +18 meV when stretched, so dE/d ln V is 1.01 eV and dE/dP is −11.7 meV per GPa.", "The least direct gap changes by −24 meV when squeezed and by +20 meV when stretched, so its dE/d ln V is 1.11 eV and its dE/dP is −12.8 meV per GPa."]}, "run_times": {"this_property": ["r²SCAN relaxation in a fixed cell, 9 runs (12 atoms, 210 k-points): from 16 s (4 steps) to 40 s (6 steps) on 16 vCPUs (AMD EPYC), summing to 4.0 min.", "r²SCAN single point with band energies, 3 runs (12 atoms, 48 k-points, bands at 101 k-points): 9 s each on 16 vCPUs (AMD EPYC), summing to 27 s.", "Together these used 70 vCPU-minutes."]}}